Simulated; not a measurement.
{"material": "amorphous Sb₃₁Se₆₉", "nominal_atomic_percent": {"Sb": 31.0, "Se": 69.0}, "how_its_cells_were_made": "A learned potential (a NEP) made 4 melts of about 100 atoms. Molecular dynamics on the forces of r²SCAN+rVV10, by our DFT code at Γ and a low cutoff, cooled them from 1200 to 300 K at 14 K/ps, under 0.3 GPa. The same functional and build, without spin, then relaxed each glass's atoms and volume at 0 K. The load was chosen to bring six trial glasses near their measured densities when a learned potential cooled them. So fast a quench leaves more disorder than a real glass has, and keeps some of its melt's bonds. The composition may really crystallise or unmix.", "cell": "Number 3 of 4. One cell's values scatter about the glass's.", "atoms_in_the_cell": {"Sb": 30, "Se": 67}, "structure": {"method": "A quench on DFT's forces, last relaxed in r²SCAN+rVV10 by our DFT code.", "cubic_cell_side_angstrom": 14.449, "positions_angstrom": {"Sb": [[4.72, 1.76, 1.13], [13.12, 5.17, 9.21], [7.38, 12.86, 9.9], [2.96, 8.53, 9.62], [5.0, 2.71, 10.37], [6.34, 6.05, 12.69], [5.92, 9.87, 11.73], [9.83, 5.11, 13.97], [11.01, 12.01, 9.98], [11.68, 1.57, 4.61], [2.11, 4.08, 7.47], [6.46, 1.87, 6.52], [8.35, 2.86, 2.1], [2.46, 13.89, 9.64], [4.59, 10.86, 3.01], [3.38, 8.3, 14.3], [11.3, 12.37, 5.81], [12.18, 11.42, 1.54], [5.72, 5.72, 7.3], [8.62, 7.66, 5.09], [4.22, 6.49, 3.57], [8.11, 11.04, 0.8], [12.98, 5.75, 5.32], [14.41, 10.68, 11.1], [8.7, 8.74, 8.66], [13.75, 9.29, 5.48], [13.54, 14.29, 7.92], [9.9, 1.01, 13.47], [0.98, 5.89, 1.24], [10.01, 3.32, 8.24]], "Se": [[3.07, 5.15, 0.06], [8.99, 11.87, 11.69], [6.48, 0.56, 12.74], [11.62, 1.37, 11.55], [2.34, 8.0, 2.3], [9.5, 11.2, 8.01], [9.71, 3.6, 4.29], [6.54, 14.36, 0.56], [1.55, 0.57, 7.45], [8.46, 3.14, 12.93], [3.52, 7.61, 5.85], [3.3, 10.19, 11.62], [10.71, 4.96, 10.13], [8.69, 0.37, 6.91], [8.77, 6.92, 12.49], [0.03, 3.65, 4.66], [0.79, 9.7, 8.84], [8.1, 5.35, 1.44], [12.35, 0.81, 2.23], [3.0, 0.44, 2.54], [13.31, 13.86, 4.83], [1.19, 10.57, 4.2], [12.88, 6.6, 12.09], [1.78, 12.35, 5.64], [14.25, 3.0, 10.09], [13.17, 12.22, 13.67], [5.93, 7.91, 14.44], [7.16, 3.96, 8.72], [3.62, 4.83, 9.5], [11.99, 9.76, 10.72], [10.26, 1.04, 9.65], [11.62, 2.33, 0.56], [13.55, 7.55, 3.5], [5.05, 0.9, 8.51], [5.3, 14.39, 5.0], [7.01, 11.82, 3.0], [5.44, 13.16, 11.67], [12.64, 3.36, 7.32], [14.34, 13.5, 10.43], [10.92, 5.58, 3.64], [9.35, 8.93, 1.72], [9.97, 12.76, 1.5], [13.22, 4.52, 13.26], [7.03, 8.96, 6.72], [11.49, 10.18, 4.47], [1.6, 6.63, 6.85], [2.01, 13.69, 13.64], [4.2, 3.95, 5.95], [4.09, 10.83, 0.46], [3.49, 11.66, 7.09], [9.28, 0.33, 4.61], [5.56, 12.32, 6.02], [7.0, 5.58, 4.99], [5.96, 2.82, 3.17], [5.78, 8.59, 3.48], [0.96, 11.73, 14.41], [13.14, 11.7, 7.54], [1.69, 4.14, 3.0], [1.46, 0.85, 0.78], [0.63, 3.52, 12.25], [11.18, 9.33, 0.31], [10.12, 7.11, 7.14], [1.89, 6.64, 11.12], [2.78, 1.47, 11.23], [5.84, 7.49, 10.58], [6.06, 10.71, 9.26], [0.37, 7.9, 12.49]]}}, "density": {"method": "The volume that r²SCAN+rVV10 gave in our DFT code, after its own quench.", "known_error": "It wasn't checked against measurements of glasses with Sb or Te.", "g_per_cm3": 4.92}, "thermal_conductivity": {"method": "Calculated by the harmonic theory of Allen and Feldman, in r²SCAN+rVV10 without spin, by our plane-wave PAW DFT code. That relaxed the cell's atoms again at its volume, to 0.003 eV/Å, and found its force constants by perturbation theory, at 300 eV and Γ. They were interpolated to 4×4×4 wavevectors, with the long-ranged forces of the Born charges. A mode's diffusivity sums its couplings to the others by the heat flux, and we gave that sum's delta function a Gaussian's standard deviation of 0.34 meV, which is four spacings of the lower half of the modes. The modes have Bose–Einstein statistics, and the structure is frozen at every temperature. Anharmonicity, the long free paths of sound waves, any electrons' heat and a film's interfaces are left out.", "known_error": "It usually reads low, and it failed its check on changes. For about 35 chalcogenide glasses and films at room temperature, it gave a median of about 0.75 of the measured value, and 0.6 to 1.15 for eight in ten. Most bulk selenides read about 0.7, as did Ge₂Sb₂Te₅, the best-measured film, while one laboratory's films and two Te-rich glasses mostly read high. It followed the changes among bulk Ge–Ga–Se glasses, but among like tellurides it did worse than assuming none. Other temperatures are unchecked, and many such glasses soften or crystallise below 600 K. Those checks were on cells that learned potentials had cooled, and none has tested cells that DFT cooled.", "at_300_k_w_per_m_k": 0.159, "along_x_y_and_z_at_300_k_w_per_m_k": [0.176, 0.152, 0.15], "by_temperature_w_per_m_k": {"100 K": 0.144, "150 K": 0.153, "200 K": 0.157, "250 K": 0.158, "300 K": 0.159, "400 K": 0.161, "500 K": 0.161, "600 K": 0.161}}, "dielectric_response": {"method": "Perturbation theory in r²SCAN+rVV10 by our DFT code, on one shifted k-point, with the ions' part from the harmonic modes at Γ. One soft mode can dominate that part in a cell.", "known_error": "These weren't checked against measurements, and defect levels in a quenched cell's gap can inflate them. In 99 chalcogenide cells the electronic constant was a median 6% above that of a method in VASP, and the static one 9%.", "electronic_dielectric_constant": 9.56, "static_dielectric_constant": 29.2, "mean_born_charges_e": {"Sb": 2.94, "Se": -1.32}}, "run_times": ["r²SCAN+rVV10 relaxation, perturbation theory with a field and Allen–Feldman sums in our DFT code (97 atoms): 2,468 s on 16 vCPUs (Intel Xeon)."]}